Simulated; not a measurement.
{"formula": "Sc3SnB", "space_group": "Pm-3m", "property": "electric field gradients and quadrupole couplings", "method": {"name": "r²SCAN", "program": "dft", "known_error": "In our tests on 74 crystals, 83 quadrupole couplings of various elements lay typically 10% from the measured ones, and within 25% four times in five, though small ones can be far off."}, "notes": ["The gradients are for atoms at rest. Vzz is the tensor's principal value of largest size. A coupling is the size of eQVzz/h, for the isotope's tabulated quadrupole moment Q (Stone, IAEA, INDC(NDS)-0833, 2021).", "Spin–orbit coupling is left out, which can move the gradients at and beside Sn. In our tests it moved some heavy elements' by next to nothing, and Bi's in Bi₂Se₃ by over half."], "caution": "The crystal's structure or ground state is in some doubt; see the notes after the results.", "structure": {"cell": {"a": 4.647}, "sites": [["Sc", "3c", 0, 0.5, 0.5], ["Sn", "1a", 0, 0, 0], ["B", "1b", 0.5, 0.5, 0.5]], "relaxed_in": "r²SCAN", "starting_structure": "a measured one from the Crystallography Open Database"}, "values": {"sites": {"Sc": {"Vzz_1e21_V_per_m2": -11.6, "asymmetry": 0.0, "Vzz_axis": "along ⟨100⟩ (towards a neighbouring B)", "isotope": "45Sc", "quadrupole_coupling_size_MHz": 61.8, "highest_NQR_line_MHz": 13.3}, "Sn": {"Vzz_1e21_V_per_m2": 0.0}, "B": {"Vzz_1e21_V_per_m2": 0.0}}}, "ground_state": {"method": "r²SCAN", "program": "dft", "energy_above_hull_meV_per_atom": 0, "magnetic_order": "none"}, "notes_on_the_results": {"notes": ["The remaining notes are on the crystal's structure and ground state.", "Its volume ends 5% larger than in the measured structure from which it began, which is beyond the usual error."]}, "run_times": {"this_property": ["r²SCAN single point with electric field gradients, 2 runs (5 atoms): 6 s (2,048 k-points) and 8 s (4,000 k-points) on 4 vCPUs (AMD EPYC)."]}}